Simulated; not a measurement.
{"formula": "GaV3O8", "space_group": "Cm", "property": "phonon spectrum", "method": {"name": "harmonic phonons by finite displacements in r²SCAN+U", "program": "Our DFT code for the forces and phonopy 4.13 for the interpolation, with our own scripts for the force constants and sums", "known_error": "In our tests of r²SCAN, 11 of 136 crystals with a measured structure had an imaginary mode, and in 7 crystals whose lowest mode was at 20i to 73i cm⁻¹, VASP's lay within 9 cm⁻¹ of it."}, "notes": ["The force constants are from frozen waves at 6 distinct wavevectors, on a superlattice that is at least 7 Å across.", "The LO–TO splitting is from Born charges and ε∞ found by perturbation theory in our DFT code with PBEsol+U, on the crystal as relaxed in PBEsol+U, with a U of 2.4 eV on V, so the longitudinal modes and the highest frequency are less sure than the rest.", "The optical frequencies at Γ are without the shift of the longitudinal modes.", "The zone's boundary is listed only where a wave doubles the cell.", "The dispersion's lines are in the reciprocal axes of the conventional cell, and run from Γ up to the wave that doubles the primitive cell. A point with * is interpolated, which is least sure for the lowest branches, and can make a real mode imaginary. At ζ = 0 the longitudinal modes have their shift for that direction. On a superlattice under 10 Å across, a low mode with * can be off by half or more, as one was in our test of HfVGe. A mode with * that lies below the lowest calculated one may be the interpolation's own error.", "A negative frequency is an imaginary one.", "Wavevectors q are in the reciprocal axes of the conventional cell.", "The remaining notes are on the crystal's structure and ground state.", "r²SCAN+U can choose the wrong magnetic order, or give one to a crystal that really has none.", "A U can give moments to a compound with one d electron that really has none, as it does the metal SrVO₃, and VO₂, whose ions really pair."], "caution": "Some of these results are doubtful; see the notes after them.", "values": {"has_imaginary_modes": true, "most_imaginary_frequency_cm-1": -40, "most_imaginary_at": "Γ", "highest_frequency_cm-1": 994, "optical_frequencies_at_gamma_cm-1": [-40, 143, 155, 160, 172, 213, 222, 239, 248, 263, 281, 295, 309, 314, 319, 345, 364, 395, 404, 427, 443, 461, 479, 491, 502, 523, 524, 650, 675, 718, 816, 846, 952], "highest_longitudinal_frequency_at_gamma_cm-1": 986, "frequencies_at_zone_boundary_cm-1": {"q = (1, 0, 1/2)": [-39, 91, 116, 124, 142, 148, 180, 213, 222, 237, 238, 260, 274, 283, 284, 295, 309, 333, 340, 353, 364, 379, 440, 444, 466, 474, 509, 513, 521, 582, 643, 674, 719, 806, 846, 984], "q = (1, 0, 0)": [-37, 76, 93, 136, 162, 164, 202, 209, 217, 221, 249, 258, 264, 278, 293, 300, 308, 324, 328, 333, 353, 371, 435, 438, 472, 479, 513, 515, 518, 602, 650, 675, 719, 822, 867, 964], "q = (0, 0, 1/2)": [-35, 76, 79, 120, 133, 142, 154, 172, 220, 226, 235, 237, 268, 269, 290, 314, 319, 327, 341, 376, 401, 423, 448, 460, 475, 486, 495, 499, 522, 525, 660, 674, 718, 825, 845, 994], "q = (1/2, 1/2, 1/2)": [122, 132, 142, 153, 163, 176, 185, 226, 240, 241, 255, 288, 297, 319, 334, 340, 346, 351, 378, 386, 392, 406, 431, 432, 466, 473, 482, 500, 618, 642, 680, 697, 729, 806, 844, 957], "q = (1/2, 1/2, 0)": [122, 140, 149, 152, 178, 181, 195, 224, 234, 242, 257, 276, 286, 303, 310, 342, 347, 359, 370, 391, 400, 415, 427, 443, 453, 460, 490, 511, 615, 639, 681, 695, 741, 814, 855, 935]}, "dispersion_cm-1": {"(ζ, 0, 0)": {"ζ = 0": [-40, 0, 0, 0, 144, 157, 160, 172, 215, 222, 248, 252, 263, 281, 295, 311, 314, 319, 349, 369, 397, 405, 427, 443, 472, 480, 496, 521, 524, 575, 651, 675, 718, 828, 863, 960], "ζ = 1/3*": [-42, 38, 38, 79, 147, 161, 170, 176, 216, 220, 249, 250, 263, 280, 294, 308, 316, 322, 344, 360, 384, 404, 422, 442, 475, 477, 500, 520, 521, 586, 649, 675, 718, 827, 865, 960], "ζ = 1/2*": [-41, 53, 57, 113, 148, 162, 178, 187, 218, 219, 248, 249, 263, 278, 294, 305, 317, 325, 339, 352, 375, 390, 427, 441, 475, 478, 503, 519, 519, 594, 648, 675, 719, 825, 866, 961], "ζ = 1": [-37, 76, 93, 136, 162, 164, 202, 209, 217, 221, 249, 258, 264, 278, 293, 300, 308, 324, 328, 333, 353, 371, 435, 438, 472, 479, 513, 515, 518, 602, 650, 675, 719, 822, 867, 964]}, "(0, ζ, 0)": {"ζ = 0": [0, 0, 0, 135, 143, 155, 172, 174, 213, 223, 239, 249, 281, 290, 303, 309, 314, 345, 349, 364, 395, 404, 427, 461, 478, 479, 491, 502, 523, 651, 670, 708, 729, 816, 846, 952], "ζ = 1/2*": [123, 142, 150, 156, 176, 185, 195, 212, 234, 241, 255, 271, 292, 306, 314, 336, 357, 362, 370, 384, 404, 411, 430, 441, 445, 466, 474, 523, 619, 638, 681, 696, 738, 814, 854, 935], "ζ = 1": [-37, 76, 93, 136, 162, 164, 202, 209, 217, 221, 249, 258, 264, 278, 293, 300, 308, 324, 328, 333, 353, 371, 435, 438, 472, 479, 513, 515, 518, 602, 650, 675, 719, 822, 867, 964]}, "(0, 0, ζ)": {"ζ = 0": [-40, 0, 0, 0, 145, 157, 160, 172, 222, 236, 248, 253, 263, 286, 295, 309, 319, 326, 353, 365, 397, 426, 443, 454, 468, 484, 493, 510, 523, 524, 654, 675, 718, 836, 846, 985], "ζ = 1/4*": [-37, 49, 50, 85, 139, 148, 153, 177, 221, 232, 242, 247, 266, 273, 291, 313, 324, 327, 342, 370, 400, 424, 446, 456, 471, 485, 494, 505, 523, 524, 657, 674, 718, 831, 845, 990], "ζ = 1/2": [-35, 76, 79, 120, 133, 142, 154, 172, 220, 226, 235, 237, 268, 269, 290, 314, 319, 327, 341, 376, 401, 423, 448, 460, 475, 486, 495, 499, 522, 525, 660, 674, 718, 825, 845, 994]}}, "density_of_states": {"bin_width_cm-1": 50, "percent_of_modes": [0, 2, 7, 10, 9, 9, 11, 9, 8, 8, 4, 2, 4, 4, 3, 0, 5, 1, 1, 2], "percent_imaginary": 0.2}, "mean_frequency_cm-1": null, "zero_point_energy_meV_per_atom": null, "vibrational_entropy_J_per_K_mol_atoms": null, "isochoric_heat_capacity_J_per_K_mol_atoms": null}, "structure": {"cell": {"a": 11.843, "b": 3.723, "c": 6.477, "beta": 106.95}, "sites": [["Ga", "2a", 0, 0, 0], ["V", "2a", 0.0914, 0, 0.5696], ["V", "2a", 0.3017, 0, 0.0346], ["V", "2a", 0.3971, 0, 0.6141], ["O", "2a", 0.0618, 0, 0.3034], ["O", "2a", 0.1511, 0, 0.9446], ["O", "2a", 0.2566, 0, 0.6487], ["O", "2a", 0.3377, 0, 0.3016], ["O", "2a", 0.4578, 0, 0.9492], ["O", "2a", 0.5629, 0, 0.6119], ["O", "2a", 0.8309, 0, 1.0017], ["O", "2a", 0.9412, 0, 0.6532]], "relaxed_in": "r²SCAN+U (U = 1 eV on V)", "starting_structure": "a calculated one from the Alexandria database"}, "ground_state": {"method": "r²SCAN+U", "program": "our DFT code", "energy_above_hull_meV_per_atom": 32, "magnetic_order": "ferromagnetic", "kind_of_order_is_decided_in_this_method": false}, "notes_on_the_results": {"notes": ["There are imaginary modes at 4 of the 6 wavevectors that were calculated. The lowest calculated mode is 40i cm⁻¹ at Γ. It has 90% of its kinetic energy on V, and moves the atoms mostly along b. V moves furthest. So the crystal would distort at 0 K, unless zero-point motion prevents it. Heat can make such a structure stable, which harmonic phonons can't show.", "The sums over the modes don't count as values, since they need every mode to be real. With every imaginary mode, which is 0.2% of all, taken as a real one of the same size, the sums over the zone give a mean frequency of 397 cm⁻¹, a zero-point energy of 73.8 meV per atom, and at 298 K an entropy of 16.9 and a heat capacity of 18.3 J/(K·mol of atoms). The lowest gap in the spectrum runs from 742 to 803 cm⁻¹.", "The forces are those of its calculated ferromagnetic order at 0 K.", "The remaining notes are on the crystal's structure and ground state.", "Another structure of this formula, one from Alexandria in space group Cm too, with much the same sites, lies 5 meV per atom below the crystal.", "The magnetic order is undecided, since the lowest states are too close to rank with confidence."]}, "run_times": {"this_property": ["Our DFT code, r²SCAN+U single point, 193 runs (spin-polarised): from 34 s (12 atoms, 512 k-points) to 3.0 min (24 atoms, 256 k-points) on 16 vCPUs (AMD EPYC), summing to 5.2 h.", "Our DFT code, PBEsol+U single point, 5 runs (12 atoms, spin-polarised): from 8 s (36 k-points, light settings) to 32 s (288 k-points) on 4 vCPUs (AMD EPYC), summing to 73 s.", "Our DFT code, PBEsol+U search for the lowest filling of the orbitals, 2 runs (12 atoms, 30 k-points, spin-polarised, light settings): 8 to 31 s each on 4 vCPUs (AMD EPYC).", "Our DFT code, PBEsol+U relaxation (12 atoms, 144 k-points, spin-polarised, 7 steps): 19 s on 16 vCPUs (AMD EPYC).", "Our DFT code, PBEsol+U single point with band energies, 3 runs (12 atoms, 288 k-points, spin-polarised): from 16 s (bands at 11 k-points) to 29 s (bands at 239 k-points) on 16 vCPUs (AMD EPYC), summing to 64 s.", "Our DFT code, PBEsol+U DFPT permittivity and Born charges with their ground state (12 atoms, 288 k-points, 288-point k-mesh for the field's response in a reduced basis, 672-point k-mesh for the sum of the electric susceptibility, spin-polarised): 5.2 min on 16 vCPUs (AMD EPYC).", "phonopy, phonon spectrum and thermal properties from given force constants (12 atoms): 16 s on 4 vCPUs (Intel Xeon).", "phonopy, phonon density of states from given force constants (12 atoms): 7 s on 4 vCPUs (Intel Xeon).", "phonopy, phonon dispersion from given force constants (12 atoms): 1 s on 4 vCPUs (Intel Xeon).", "Together these used 86 vCPU-hours."]}}